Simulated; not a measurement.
{"step": "NH3* + I* → NH2* + HI*", "face": "HfSi(210)", "about": "Part of a network of reactions for the thermal atomic layer deposition of HfSi on itself. The slab was cut from the crystal at rev-vdW-DF2's lattice (a = 6.878, b = 3.778, c = 5.234 Å), and is 6.0 Å thick, with its lowest 42% of atoms held and Si outermost. In rev-vdW-DF2 it had the lowest surface energy of 39 endings of 9 low-index faces that aren't polar, each in its smallest cell, at chemical potentials midway between those of the film's equilibria with its two neighbouring solids. In rev-vdW-DF2's tests of this slab with Cl, CO and an adatom, a finer k-mesh than the energies' moved an energy of adsorption by up to 0.004 eV (0.2%), a wider cell (where the site was the same) by 0.009 eV (0.5%), and more held layers by 0.07 eV (4.1%), where the percentages are of those energies' mean size.", "method": "Plane-wave PAW DFT in our DFT code. rev-vdW-DF2 made the structures and vibrations, from starts that learned potentials proposed, and r²SCAN+rVV10, optB88-vdW and RPBE are single points on those structures. optB88-vdW is close kin to rev-vdW-DF2, so their agreement shows little, and RPBE has no dispersion, so it binds large fragments too weakly. A star marks what is adsorbed. Each fragment is alone in its cell on a clean face, where a film that grows is crowded and rough. Energies are electronic, with no zero-point energy unless they say so. The slab is Hf24Si24, with its lowest 20 atoms held, in a cell of 1.07 nm² by 22.5 Å, with a dipole correction. Its k-mesh is 2×2 shifted for structures and 3×3 for energies, which are extrapolated from a Gaussian smearing of 0.2 eV. Each energy had a search for lower electronic states. rev-vdW-DF2's also tested for a magnet, and the other methods have spin only where it found one. Wavenumbers are with the slab held still, so by the reduced mass the stretch of a bond to one of its atoms is too low, by up to about half where that atom is much the lighter. Reactants and products are each at their lowest found, and apart, from runs that aren't among those timed here. Atoms count as bonded within 1.22 times the sum of their covalent radii plus 0.1 Å, and hollows of different stacking aren't told apart.", "search": "The learned potential PET-MAD began 18 scans and 40 guesses with the bonds half made, and refined the lowest, which it also tried at 24 other places. Another learned potential climbed from 32 copies of the lowest tops. DFT tried 4 of the lowest paths, and a lower one may exist. Moves between sites and conformers are taken to be faster than the step. One calculator jumped between all these structures, which is the likely cause of any warning on its trajectory's energy.", "known_errors": ["Against 15 barriers of small molecules on Ru, Rh, Ir and NiAl, derived from measurements (three are those of functionals that match molecular beams, one of them RPBE), the mean absolute error was 0.41 eV (46% of the mean size) in rev-vdW-DF2, 0.50 (55%) in r²SCAN+rVV10, 0.35 (39%) in optB88-vdW and 0.16 (18%) in RPBE. On average rev-vdW-DF2 put the 7 from the gas 0.56 eV (77%) too low, the 5 splittings on the surface 0.29 eV (31%) too low and the 3 recombinations 0.28 eV (22%) too high. In rev-vdW-DF2, 29 differences between them of over 0.2 eV (0.87 on average) were 58% off, and 86% had the right sign. So rev-vdW-DF2 missed our pass mark (0.2 eV and 25%, with differences under 50% off and 85% right in sign). RPBE met it. Trends between faces are barely tested. No measured case had a halogen, a precursor or a large ligand, or was on Mo or a silicide.", "A random 162 steps were searched again on PET-MAD alone, about three times as hard and from another seed. In rev-vdW-DF2 its top was over 0.1 eV lower (about 14% of a typical barrier) in 24, and that much higher in 11. Only 10 of the lower ones were converged saddles that lead to the products, and those were at most 0.5 eV lower.", "As a test of the program alone, VASP made r²SCAN+rVV10 single points on the same structures for 1099 steps of smaller fragments without spin. Its barriers differed from our DFT code's by a mean 0.004 eV (0.6% of their mean size), and by at most 0.03."], "outcome": "The top is a saddle that was converged on DFT's forces, with a negative curvature along its mode. DFT relaxations from its two sides gave the structures before and after it. Those could stop at 0.05 eV/Å, so either may be a shelf and no true minimum.", "top_above_the_reactants_eV": {"rev-vdW-DF2": 1.74, "r²SCAN+rVV10": 1.89, "optB88-vdW": 1.73, "RPBE": 1.79, "range": "0.16 eV, 9% of their mean size (0.16 eV without RPBE)"}, "reaction_energy_eV": {"rev-vdW-DF2": 1.54, "r²SCAN+rVV10": 1.69, "optB88-vdW": 1.57, "RPBE": 1.76, "range": "0.22 eV, 13% of their mean size (0.15 eV without RPBE)", "signs": "agree"}, "rates": {"about": "By transition-state theory, at kT/h over the highest in free energy of the top and the two sides, with no tunnelling, diffusion or count of equivalent paths. Where two fragments meet, a constant is per site, and is to be multiplied by both coverages. The adsorbate's atoms vibrate harmonically on a rigid slab, with imaginary modes and those under 50 cm⁻¹ raised to that, which understates the entropy of what is loosely bound.", "°C": [200, 300, 400], "forward": {"rev-vdW-DF2_zero_point_change_to_the_top_eV": -0.21, "rev-vdW-DF2_prefactor_over_the_top_at_300_°C_per_s": "3.7e+12", "log10_rate_constant_per_s": {"rev-vdW-DF2": [-3.9, -0.9, 1.1], "r²SCAN+rVV10": [-5.4, -2.2, 0.0], "optB88-vdW": [-3.7, -0.8, 1.3], "RPBE": [-4.9, -1.9, 0.3], "range": [1.7, 1.4, 1.3], "range_without_RPBE": [1.7, 1.4, 1.3]}}, "backward": {"rev-vdW-DF2_zero_point_change_to_the_top_eV": -0.05, "rev-vdW-DF2_prefactor_over_the_top_at_300_°C_per_s": "2.3e+13", "log10_rate_constant_per_s": {"rev-vdW-DF2": [11.6, 12.0, 12.3], "r²SCAN+rVV10": [11.7, 12.0, 12.3], "optB88-vdW": [12.2, 12.5, 12.7], "RPBE": [13.0, 13.1, 13.1], "range": [1.4, 1.1, 0.8], "range_without_RPBE": [0.6, 0.5, 0.4]}}}, "in_rev-vdW-DF2": {"apart": {"NH3*": "N to 1 Hf", "I*": "I to 1 Hf", "HI*": "I to 1 Hf", "NH2*": "N to 2 Hf"}, "along_the_path": {"before": {"eV_against_the_top_on_the_structures_mesh": -1.91, "parting_N1–H3_Å": 1.03, "forming_H3–I5_Å": 3.15, "bonded": "N to 1 Hf; I to 1 Hf"}, "top": {"eV_against_the_top_on_the_structures_mesh": 0.0, "parting_N1–H3_Å": 3.1, "forming_H3–I5_Å": 1.65, "bonded": "N to 1 Hf; I to 1 Hf"}, "after": {"eV_against_the_top_on_the_structures_mesh": -0.11, "parting_N1–H3_Å": 5.17, "forming_H3–I5_Å": 1.67, "bonded": "N to 1 Hf; I to 1 Hf"}}, "at_the_top": {"bonds_to_the_slab_Å": {"N1–Hf(s)": [2.06], "I5–Hf(s)": [3.09]}, "own_bonds_Å": {"N1–H2": 1.02, "N1–H4": 1.02, "H3–I5": 1.65}, "bader_charge_e": -0.55, "bader_charges_e": {"N1": -1.25, "H2": 0.35, "H3": -0.03, "H4": 0.35, "I5": 0.03}, "work_function_eV": {"clean": 4.4, "with_it": 3.96}, "d_band_centre_of_the_bonded_atoms_when_clean_eV": 1.36, "largest_move_of_a_slab_atom_Å": 0.33, "wavenumbers_cm-1": "99i 27 59 74 119 142 335 408 488 492 530 1478 2026 3409 3499", "structure_Å": "N1 0.00 0.00 1.95; H2 -0.76 -0.34 2.53; H3 -1.08 2.81 2.69; H4 0.80 0.21 2.55; I5 -2.39 3.81 2.61; Hf(s) 0.02 0.01 -0.11; Hf(s) -2.34 4.65 -0.36"}}, "notes_on_the_results": {"doubts": ["The minimum just before the top, with the reactants side by side, lies 0.16 eV below them apart, so the barrier from there is that much higher."]}, "run_times": ["a search for a fragment's poses with the learned potential PET-MAD (52 atoms): 248 s on 16 vCPUs (Intel Xeon).", "a search for a step's saddles with the learned potential PET-MAD (53 atoms): 1,403 s on 16 vCPUs (Intel Xeon).", "rev-vdW-DF2 search for a saddle and its ends in our DFT code, with the learned potential PET-MAD choosing the steps, 2 runs (53 atoms): 491 to 640 s each on 16 vCPUs (AMD EPYC, Intel Xeon).", "rev-vdW-DF2 relaxation of a slab in our DFT code (48 atoms): 69 s on 16 vCPUs (Intel Xeon).", "rev-vdW-DF2 single point on a slab in our DFT code, with a search for lower electronic states, 3 runs (48 to 53 atoms): 25 to 262 s each on 16 vCPUs (AMD EPYC, Intel Xeon).", "r²SCAN+rVV10 single point on a slab in our DFT code, with a search for lower electronic states, 2 runs (48 to 53 atoms): 90 to 192 s each on 16 vCPUs (AMD EPYC, Intel Xeon).", "optB88-vdW single point on a slab in our DFT code, with a search for lower electronic states, 2 runs (48 to 53 atoms): 39 to 50 s each on 16 vCPUs (AMD EPYC).", "RPBE single point on a slab in our DFT code, with a search for lower electronic states, 2 runs (48 to 53 atoms): 24 to 33 s each on 16 vCPUs (AMD EPYC).", "searches for saddles and their ends with a learned potential, and not DFT (53 atoms): 25 s on one shared H100.", "rev-vdW-DF2 force constants of an adsorbate by finite differences in our DFT code (53 atoms): 467 s on 16 vCPUs (AMD EPYC)."]}